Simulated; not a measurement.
{"formula": "Li7Nb8O24", "space_group": "P1", "property": "band gap", "method": {"name": "HSE06, without phonons or spin–orbit coupling", "program": "dft", "known_error": "We have no test on such magnets, and in our tests on 44 magnetic insulators of 3d metals HSE06 missed the measured gap by 0.7 eV on average."}, "notes": ["Whether the gap is direct is left open, since the calculated cell is nearly 4 copies of a smaller one, whose bands it folds together.", "The remaining notes are on the crystal's structure and ground state.", "r²SCAN can choose the wrong magnetic order, or give one to a crystal that really has none."], "caution": "The crystal's structure or ground state is in some doubt; see the notes after the results.", "values": {"band_gap_eV": 2.18, "gap_type": null, "least_direct_gap_eV": null, "sizes_of_the_largest_moments_within_atomic_spheres_μB": {"O": 0.72}}, "structure": {"cell": {"a": 5.183, "b": 8.87, "c": 9.72, "alpha": 107.27, "beta": 89.76, "gamma": 90.25}, "sites": [["Li", "1a", 0, 0, 0], ["Li", "1a", -0.0021, 0.2442, 0.7567], ["Li", "1a", 0.4735, 0.7455, 0.7362], ["Li", "1a", 0.4922, 0.9893, 0.4986], ["Li", "1a", 0.4891, 0.2464, 0.245], ["Li", "1a", 0.9939, 0.7473, 0.2522], ["Li", "1a", 0.9964, 0.4981, 0.49], ["Nb", "1a", 0.495, 0.106, 0.8264], ["Nb", "1a", 0.4798, 0.3493, 0.5738], ["Nb", "1a", 0.4939, 0.6035, 0.3222], ["Nb", "1a", 0.4948, 0.8585, 0.0823], ["Nb", "1a", 0.9579, 0.6057, 0.8154], ["Nb", "1a", 0.9926, 0.1098, 0.3259], ["Nb", "1a", 0.988, 0.8565, 0.5731], ["Nb", "1a", 0.9908, 0.3619, 0.0795], ["O", "1a", 0.1114, 0.7092, 0.6653], ["O", "1a", 0.1197, 0.2137, 0.1725], ["O", "1a", 0.1768, 0.9093, 0.1754], ["O", "1a", 0.1741, 0.4081, 0.6724], ["O", "1a", 0.1781, 0.5379, 0.1805], ["O", "1a", 0.1859, 0.032, 0.6698], ["O", "1a", 0.2836, 0.2675, 0.9221], ["O", "1a", 0.3119, 0.6811, 0.9094], ["O", "1a", 0.2986, 0.7824, 0.4217], ["O", "1a", 0.3161, 0.1592, 0.4238], ["O", "1a", 0.3712, 0.4624, 0.4226], ["O", "1a", 0.3654, 0.9529, 0.9194], ["O", "1a", 0.6175, 0.2144, 0.6744], ["O", "1a", 0.6215, 0.718, 0.1745], ["O", "1a", 0.67, 0.9064, 0.6691], ["O", "1a", 0.6774, 0.4064, 0.1778], ["O", "1a", 0.6795, 0.5371, 0.6735], ["O", "1a", 0.6878, 0.0397, 0.1752], ["O", "1a", 0.8057, 0.7894, 0.9265], ["O", "1a", 0.8058, 0.2869, 0.4268], ["O", "1a", 0.8042, 0.1597, 0.9252], ["O", "1a", 0.8092, 0.6597, 0.4202], ["O", "1a", 0.868, 0.9646, 0.4202], ["O", "1a", 0.9029, 0.4663, 0.9209]], "relaxed_in": "r²SCAN", "starting_structure": "a calculated one from the Materials Project"}, "ground_state": {"method": "r²SCAN", "program": "dft", "energy_above_hull_meV_per_atom": 42, "band_gap_eV": 1.0, "magnetic_order": "ferromagnetic", "kind_of_order_is_decided_in_this_method": false}, "notes_on_the_results": {"notes": ["The remaining notes are on the crystal's structure and ground state.", "The crystal's relaxation moved far from the starting structure.", "The magnetic order is undecided, since the lowest states are too close to rank with confidence."]}, "run_times": {"this_property": ["HSE06 single point with band energies (39 atoms, 16 k-points, bands at 2 k-points, spin-polarised): 3.5 min on 16 vCPUs (AMD EPYC)."]}}